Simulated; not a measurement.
{"property": "core-level binding energies and their shifts (XPS)", "surface": "hydroxylated tetragonal SrTiO₃(001), SrO-ended, with 3.3 OH that bridge two Sr and 3.3 lattice OH per nm²", "species": "The face's own top atoms, with nothing added.", "structure_from": "r²SCAN+rVV10 in our DFT code relaxed it.", "slab": "The slab was cut from the bulk crystal, with 5 planes, of which the lowest 2 are held. Water was split on it, at places that were sought with the learned potential PET-MAD and ranked in r²SCAN+rVV10. Its back has the same ending, which is held too. Here its cell has 16 H, 64 O, 24 Sr and 16 Ti in all, on 1.21 nm². This slab is the plain cut of the crystal's low-temperature form, and leaves out any reconstruction of the real face. Its octahedra have turned to tilt mainly about an axis in the plane, unlike the bare slab's. Its indices are the cubic cell's. The clean face is metastable, as a rearranged form of a slab of 120 atoms lies about 0.5 eV lower in r²SCAN+rVV10.", "definition": "A binding energy is the energy that takes one electron out of that atom's core shell, with the other electrons relaxed and the nuclei held, as in the main line of an X-ray photoelectron spectrum (XPS). It counts from the clean face's vacuum level, with the substrate's own lines held where they are on the clean face, as spectra are aligned in practice. A measured spectrum counts from the sample's Fermi level, and so lies several eV lower, so it's the distances between the lines here, the substrate's included, that compare with one. A shift is this line less the other, so that a positive one is a higher binding energy. Its initial-state part is the change in the depth of the shell's Kohn–Sham level without a hole, and its final-state part is the rest, which is negative where the hole is better screened. Satellites, multiplets and vibrations are left out.", "method": "Plane-wave PAW DFT in VASP 6.6.1, in r²SCAN, HSE06 and PBEsol, all on that one structure, with a cutoff of 450 eV, real-space projectors, Gaussian smearing of 0.05 eV, a shifted 2×2 mesh, and the Coulomb kernel cut off across the vacuum. The PAW files are H, O, Sr_sv and Ti_sv. Each energy is the difference of two self-consistent total energies, with and without the hole (ΔSCF). The hole is spherical and has no spin, and the rest of the core is frozen. The runs have no spin. The electron leaves the slab. Our own classical correction turns the thin slab, with a hole in every cell, into a thick solid with one hole. It treats the hole as a charge in a layered dielectric (after Komsa and Pasquarello, Phys. Rev. Lett. 110, 095505, 2013), whose permittivity is the slab's own answer to a field in r²SCAN. With a hole the bands' fillings are held, with few or no empty bands, so VASP's warnings of too few bands and of their order are expected. The energy is minimised until a step gains under 3 meV, or for at most 16 steps (twice, if those still gain over 30), in PBEsol from the ground state's orbitals, and then in each other functional from the last one's. That aims at the state which grows out of the ground state, though where the hole pulls an empty level down, electrons can drift into it. HSE06 took one point of that mesh, plus r²SCAN's change from there to the whole mesh. Charges are Bader's, from critic2, and count the hole's own. They're only a rough guide to a shift, since a hole makes its atom's basin swell, and the border between two atoms of one element moves easily. A bond here is a distance within about 0.4 Å of the sum of two covalent radii.", "scale": "The calculation gives only differences, so each functional is made to match one measured line of each element, which no shift depends on: O 1s at 539.9 eV in H2O gas (as given by Ozaki et al., 2016); Sr 3d5/2 at 134.2 eV from the Fermi level in strontium (as given by the X-Ray Data Booklet), with HSE06 made to match r²SCAN on SrCp2 gas instead; Ti 2p3/2 at 453.8 eV from the Fermi level in titanium (as given by the X-Ray Data Booklet), with HSE06 made to match r²SCAN on TiCl4 gas instead. ", "known_errors": "Our lab check was on OH, water and small molecules on oxides, half of them on TiO₂. r²SCAN missed 14 measured shifts between two lines of one element in one sample by 0.30 eV on average, or 11% of their mean size (HSE06 by 0.31 eV and PBEsol by 0.29 eV), and by 1.1 at most, and had the right sign in 14 of the 14 of 0.2 eV or more. It missed 4 distances between lines of unlike elements by 0.34 eV on average, or 0.16% (HSE06 by 0.26 eV and PBEsol by 0.53 eV), and by 0.5 at most. That met our own marks. It had no case like this one, with such a species on this sort of substrate, so these values' errors may be larger. A transition metal's own line in a compound is less sure: r²SCAN missed 6 measured shifts of Ti, Cr, Fe and Co between gases by 0.45 eV on average, or 18% (HSE06 by 0.30 eV). The scale of Sr and Ti is set in a metallic crystal, and carries over to other materials less well. On such scales r²SCAN's binding energies of gases were off from measurements by -0.1 to +0.1 eV for Sn, -1.2 to -0.3 eV for Ti, -1.1 to -0.3 eV for Cr, +0.3 to +0.4 eV for Fe and +0.2 to +0.9 eV for Co (at most 0.3%), and no other element was tested. A distance between such a line and another element's has that error too, and shifts between like compounds should be surer. On the molecules by which we chose the PAW files, r²SCAN's shifts differed on average from those of all-electron PySCF, whose whole core relaxes, by 0.03 eV for O (2%; 8 molecules; 0.05 eV in the final-state part alone), 0.07 eV for Sr (7%; 3 molecules; 0.01 eV in the final-state part alone) and 0.09 eV for Ti (3%; 3 molecules; 0.10 eV in the final-state part alone). In tests on a few insulators and semiconductors, a line moved by 0.03 eV on average and 0.16 at most with the holes twice as far apart, at the same coverage (21 holes, in PBEsol); by 0.03 eV on average and 0.10 at most with a thicker slab (9 holes, in PBEsol); by 0.01 eV on average and 0.08 at most with a finer k-mesh (15 holes, in PBEsol); by 0.03 eV on average and 0.13 at most with a cutoff of 600 eV and exact projectors (9 holes, in r²SCAN). Between our thin slabs of one compound, the distance of the substrate's own lines from each other varies by up to about 0.4 eV (0.7 in SrTiO₃). A line also depends on its structure: bonds 0.02 Å shorter moved one molecule's Hf 4f by 0.22 eV.", "substrate": {"about": "Its own lines are of a hole on one atom near the clean slab's middle, which is only 5 Å under its outermost atoms, moved by their initial-state shifts to the mean of that element's atoms there.", "binding_energy_eV": {"Sr 3d5/2": {"r²SCAN": 136.1, "HSE06": 136.19, "PBEsol": 136.07}, "Ti 2p3/2": {"r²SCAN": 460.37, "HSE06": 460.65, "PBEsol": 460.08}, "O 1s": {"r²SCAN": 532.48, "HSE06": 532.5, "PBEsol": 532.71}}, "standard_deviation_of_those_atoms'_levels_in_r²SCAN_eV": {"Sr": 0.0, "Ti": 0.27, "O": 0.42}, "electronic_permittivity_in_the_slab's_middle_in_r²SCAN": 5.4}, "lines": [{"line": "O 1s", "atom": "O1", "which_is": "O bonded to H and 2 Sr", "atoms_like_it_with_itself": 4, "bond_lengths_ang": {"H": [0.96], "Sr": [2.54, 2.54]}, "hydrogen_bonds": ["accepted from O, 1.55 Å from the H"], "height_over_the_clean_face's_outermost_heavy_atom_ang": 0.0, "binding_energy_eV": {"r²SCAN": 534.51, "HSE06": 534.47, "PBEsol": 534.6}, "shifts": [{"from": "the substrate's own line", "eV": {"r²SCAN": 2.02, "HSE06": 1.97, "PBEsol": 1.89}, "initial-state_part_in_r²SCAN_eV": 0.23, "final-state_part_in_r²SCAN_eV": 1.79}], "in_r²SCAN": {"bader_charge_without_and_with_the_hole_e": [-1.4, null], "correction_for_the_hole's_images_already_included_eV": 2.76}}, {"line": "Sr 3d5/2", "atom": "Sr2", "which_is": "Sr bonded to 8 O", "atoms_like_it_with_itself": 8, "bond_lengths_ang": {"O": "2.54 to 2.93"}, "height_over_the_clean_face's_outermost_heavy_atom_ang": -1.6, "binding_energy_eV": {"r²SCAN": 136.7, "HSE06": 136.81, "PBEsol": 136.68}, "shifts": [{"from": "the substrate's own line", "eV": {"r²SCAN": 0.6, "HSE06": 0.62, "PBEsol": 0.6}, "initial-state_part_in_r²SCAN_eV": 0.36, "final-state_part_in_r²SCAN_eV": 0.24}], "in_r²SCAN": {"bader_charge_without_and_with_the_hole_e": [1.63, 2.25], "correction_for_the_hole's_images_already_included_eV": 2.46}}, {"line": "Ti 2p3/2", "atom": "Ti3", "which_is": "Ti bonded to 6 O", "atoms_like_it_with_itself": 4, "bond_lengths_ang": {"O": [1.85, 1.94, 1.95, 1.97, 2.02, 2.02]}, "height_over_the_clean_face's_outermost_heavy_atom_ang": -3.5, "binding_energy_eV": {"r²SCAN": 460.21, "HSE06": 460.48, "PBEsol": 459.91}, "why_no_shift": "In this thin slab it's one of the atoms that set the substrate's own line.", "in_r²SCAN": {"bader_charge_without_and_with_the_hole_e": [2.27, 2.06], "correction_for_the_hole's_images_already_included_eV": 2.35}}, {"line": "Ti 2p3/2", "atom": "Ti4", "which_is": "Ti bonded to 6 O", "atoms_like_it_with_itself": 4, "bond_lengths_ang": {"O": [1.93, 1.93, 1.93, 1.93, 1.96, 2.09]}, "height_over_the_clean_face's_outermost_heavy_atom_ang": -3.6, "binding_energy_eV": {"r²SCAN": 460.59, "HSE06": 460.95, "PBEsol": 460.25}, "why_no_shift": "In this thin slab it's one of the atoms that set the substrate's own line.", "in_r²SCAN": {"bader_charge_without_and_with_the_hole_e": [2.3, 2.08], "correction_for_the_hole's_images_already_included_eV": 2.34}}, {"line": "O 1s", "atom": "O5", "which_is": "O bonded to H, Ti and 2 Sr", "atoms_like_it_with_itself": 4, "bond_lengths_ang": {"H": [1.01], "Ti": [2.09], "Sr": [2.54, 2.55]}, "hydrogen_bonds": ["donated to O, 1.55 Å from the H"], "height_over_the_clean_face's_outermost_heavy_atom_ang": -1.5, "binding_energy_eV": {"r²SCAN": 533.9, "HSE06": 533.92, "PBEsol": 533.96}, "shifts": [{"from": "the substrate's own line", "eV": {"r²SCAN": 1.42, "HSE06": 1.42, "PBEsol": 1.25}, "initial-state_part_in_r²SCAN_eV": 0.44, "final-state_part_in_r²SCAN_eV": 0.98}], "in_r²SCAN": {"bader_charge_without_and_with_the_hole_e": [-1.42, -0.88], "correction_for_the_hole's_images_already_included_eV": 2.5}}, {"line": "O 1s", "atom": "O6", "which_is": "O bonded to Ti and 4 Sr", "atoms_like_it_with_itself": 4, "bond_lengths_ang": {"Ti": [1.85], "Sr": [2.55, 2.56, 2.81, 2.83]}, "height_over_the_clean_face's_outermost_heavy_atom_ang": -1.6, "binding_energy_eV": {"r²SCAN": 532.22, "HSE06": 532.22, "PBEsol": 532.44}, "shifts": [{"from": "the substrate's own line", "eV": {"r²SCAN": -0.26, "HSE06": -0.28, "PBEsol": -0.27}, "initial-state_part_in_r²SCAN_eV": -0.3, "final-state_part_in_r²SCAN_eV": 0.04}], "in_r²SCAN": {"bader_charge_without_and_with_the_hole_e": [-1.3, -0.81], "correction_for_the_hole's_images_already_included_eV": 2.42}}, {"line": "O 1s", "atom": "O7", "which_is": "O bonded to 2 Ti and 4 Sr", "atoms_like_it_with_itself": 12, "bond_lengths_ang": {"Ti": [1.94, 2.02], "Sr": [2.53, 2.54, 2.93, 2.94]}, "height_over_the_clean_face's_outermost_heavy_atom_ang": -3.3, "binding_energy_eV": {"r²SCAN": 532.76, "HSE06": 532.8, "PBEsol": 532.95}, "shifts": [{"from": "the substrate's own line", "eV": {"r²SCAN": 0.28, "HSE06": 0.3, "PBEsol": 0.24}, "initial-state_part_in_r²SCAN_eV": 0.16, "final-state_part_in_r²SCAN_eV": 0.12}], "in_r²SCAN": {"bader_charge_without_and_with_the_hole_e": [-1.33, -0.83], "range_of_the_like_atoms'_initial-state_shifts_from_this_one_eV": [-0.01, 0.13], "correction_for_the_hole's_images_already_included_eV": 2.35}}], "agreement_of_the_functionals": {"shifts_whose_sign_they_agree_on": 5, "shifts_whose_sign_they_disagree_on": 0, "their_mean_span": "0.08 eV, or 9% of the shifts' mean size"}, "structure": {"about": "In Å, with z along the outward normal. The atoms with lines are numbered, and the slab's nearest atoms follow.", "cell_ang": [[11.005, 0.0, 0.0], [0.0, 11.005, 0.0], [0.0, 0.0, 23.0]], "atoms": ["O1 0.00 0.00 0.00", "Sr2 -1.67 -1.03 -1.62", "Ti3 -1.65 1.63 -3.47", "Ti4 3.85 1.62 -3.56", "O5 -1.94 -3.56 -1.52", "O6 1.29 4.21 -1.64", "O7 5.28 5.72 -3.28", "H 0.07 -0.07 0.95", "H -1.45 -4.07 -0.80", "H 0.94 -0.95 -0.80", "Ti 1.14 4.35 -3.47", "O -1.80 1.78 -1.64", "O 4.02 1.47 -5.48", "O 2.51 2.99 -3.77", "O 2.50 0.25 -3.48", "O 5.21 0.28 -3.28", "Ti 6.63 4.35 -3.56", "O -3.01 0.25 -3.54", "O -0.25 3.00 -3.54", "O 5.25 3.00 -3.49", "O -3.01 3.01 -3.77", "O -1.47 1.47 -5.48", "Ti 3.86 7.14 -3.47", "O -0.22 0.21 -3.28", "Ti -1.65 -3.88 -3.56", "O 3.56 1.94 -1.52", "Sr 6.53 7.16 -1.61", "Sr 1.03 1.67 -1.62", "Sr 3.83 4.46 -1.62", "O 1.44 -1.45 -1.52", "O -0.51 -5.01 0.00"]}, "run_times": ["the ground state of a slab in VASP, in PBEsol and then r²SCAN, with its answer to a field (120 atoms): 1,545 s on 16 vCPUs (AMD EPYC).", "the ground state of a slab in VASP, in PBEsol and then r²SCAN and then HSE06 (120 atoms): 5,166 s on 16 vCPUs (AMD EPYC).", "a core hole of a slab in VASP, in PBEsol and then r²SCAN, 10 runs (120 atoms): 472 to 1,111 s each on 16 vCPUs (AMD EPYC, Intel Xeon).", "a core hole of a slab in VASP, in PBEsol and then r²SCAN and then HSE06, 10 runs (120 atoms): 1,337 to 3,299 s each on 16 vCPUs (AMD EPYC, Intel Xeon)."]}